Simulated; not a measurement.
{"formula": "C6H10Ag2I2N2S2", "space_group": "P-1", "property": "Bader charges", "method": {"name": "r²SCAN+rVV10, with Bader's analysis of the density", "program": "our DFT code", "known_error": "In our tests on over 100 crystals, our DFT code's and VASP's mean charges of an element differed by 0.01 e in the median, and by about 0.3 e at most, in perchlorates, where our DFT code's match a calculation with all the electrons."}, "notes": ["Sites are numbered by element in the order of the structure's list, and are given only where an element's atoms differ by 0.05 e or more.", "A Bader charge is not an oxidation state: in a salt it's usually smaller, and in an alloy it also counts how the atoms share the space.", "Our own script averages the atoms' charges, and gives any maximum of the density on a bond between two like atoms of a non-metal or metalloid to those atoms.", "The values leave out spin–orbit coupling.", "The remaining notes are on the crystal's structure and ground state.", "r²SCAN+rVV10 puts Cu's and Ag's filled d levels too high, so such a compound's gap is typically 0.6 to 1.1 eV too narrow, and can close."], "structure": {"cell": {"a": 8.15, "b": 9.271, "c": 9.596, "alpha": 103.75, "beta": 106.83, "gamma": 103.7}, "sites": [["Ag", "2i", 0.1145, 0.4391, 0.0888], ["Ag", "2i", 0.3246, 0.4512, 0.8684], ["C", "2i", 0.0156, 0.2276, 0.503], ["C", "2i", 0.0226, 0.0637, 0.2669], ["C", "2i", 0.0804, 0.6682, 0.4326], ["C", "2i", 0.2649, 0.9001, 0.7252], ["C", "2i", 0.3547, 0.8727, 0.6096], ["C", "2i", 0.3619, 0.6099, 0.4685], ["N", "2i", 0.0704, 0.863, 0.6442], ["N", "2i", 0.2591, 0.7131, 0.5006], ["H", "2i", 0.0301, 0.9537, 0.2868], ["H", "2i", 0.0544, 0.9619, 0.8549], ["H", "2i", 0.1597, 0.1431, 0.2995], ["H", "2i", 0.2863, 0.83, 0.802], ["H", "2i", 0.3195, 0.0241, 0.7964], ["H", "2i", 0.299, 0.4958, 0.4766], ["H", "2i", 0.3487, 0.9569, 0.5468], ["H", "2i", 0.3651, 0.5928, 0.3524], ["H", "2i", 0.4958, 0.8848, 0.6668], ["H", "2i", 0.4996, 0.6635, 0.5528], ["S", "2i", 0.0389, 0.5064, 0.7074], ["S", "2i", 0.2271, 0.2364, 0.6026], ["I", "2i", 0.2446, 0.7711, 0.117], ["I", "2i", 0.3701, 0.2878, 0.0904]], "relaxed_in": "r²SCAN+rVV10", "starting_structure": "a measured one from the Crystallography Open Database"}, "values": {"mean_charges_e": {"Ag": 0.37, "C": 0.31, "N": -1.26, "H": 0.07, "S": 0.05, "I": -0.44}, "charges_of_unlike_sites_e": {"C1": 0.28, "C2": 0.31, "C3": 0.31, "C4": 0.33, "C5": 0.34, "C6": 0.31, "I1": -0.49, "I2": -0.39}, "mean_basin_volumes_Å3": {"Ag": 20.7, "C": 8.5, "N": 10.5, "H": 6.3, "S": 25.2, "I": 45.9}}, "ground_state": {"method": "r²SCAN+rVV10", "program": "our DFT code", "energy_above_hull_meV_per_atom": 181, "magnetic_order": "none"}, "notes_on_the_results": {"notes": ["The remaining notes are on the crystal's structure and ground state.", "Its volume ends 5% smaller than in the measured structure from which it began. The calculation leaves out thermal and zero-point expansion."]}, "run_times": {"this_property": ["Our DFT code, r²SCAN+rVV10 single point with Bader charges (48 atoms, 80 k-points): 44 s on 16 vCPUs (AMD EPYC)."]}}